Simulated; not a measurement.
{"formula": "BaSnSi3O9", "space_group": "P-6c2", "property": "spin–orbit splittings at the band edges", "method": {"name": "r²SCAN with spin–orbit coupling", "program": "dft", "known_error": "In our tests on 11 semiconductors with no atom heavier than tellurium, r²SCAN's split-off energies were typically 5% under the measured ones (in Carrier and Wei, arXiv:cond-mat/0403409), while its gaps are usually too narrow, and its spin splittings have had only one test against measurement (Sakano et al., arXiv:1205.3005)."}, "notes": ["The bands, and so the gap, were made self-consistent with spin–orbit coupling, with no atom moved.", "The remaining notes are on the crystal's structure and ground state.", "The gap in r²SCAN is typically 20 to 30% too narrow, by our tests."], "structure": {"cell": {"a": 6.753, "c": 9.888}, "sites": [["Ba", "2a", 0, 0, 0], ["Sn", "2c", "1/3", "2/3", 0], ["Si", "6k", 0.4479, 0.0503, 0.25], ["O", "6k", 0.4174, 0.2774, 0.25], ["O", "12l", 0.0873, 0.41, 0.1144]], "relaxed_in": "r²SCAN", "starting_structure": "a measured one from the Crystallography Open Database"}, "values": {"r²SCAN_gap_without_the_coupling_eV": 4.66, "r²SCAN_gap_with_the_coupling_eV": 4.66, "valence_top_at": "K", "conduction_bottom_at": "Γ", "valence_spin_splitting_meV": 6, "conduction_spin_splitting_meV": 0, "conduction_spin_splitting_coefficient_α_eV_Å": "under 0.05"}, "ground_state": {"method": "r²SCAN", "program": "dft", "energy_above_hull_meV_per_atom": 0, "magnetic_order": "none"}, "notes_on_the_results": {"notes": ["Without the coupling, neither edge is a threefold level that lies clear of the other bands, so no split-off energy is given.", "Spins at the valence edge: the band's two branches lie 5.7 meV apart. The edge is a valley away from the k-points at which time reversal makes them meet, so it has no linear coefficient.", "Spins at the conduction edge: the band's two branches lie within 1 meV of each other. Near Γ they have no splitting that is linear in k, or one with a coefficient under 0.05 eV Å."]}, "run_times": {"this_property": ["r²SCAN+SOC single point with band energies (28 atoms, 48 k-points, with a search for the band edges over many further k-points): 5.8 min on 16 vCPUs (AMD EPYC)."]}}